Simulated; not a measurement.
{"formula": "Nd2ScRhO6", "space_group": "P2_1/c", "property": "refractive index and optical absorption", "method": {"name": "r²SCAN by independent particles, moved to HSE06's gap, without excitons, local fields, phonons or spin–orbit coupling", "program": "our DFT code", "known_error": "We have no test with 4f electrons held in the core, and in our tests on 54 other crystals with direct gaps over 1.2 eV, it missed the refractive index measured below the gap by 3% on average."}, "notes": ["The 4f electrons of Nd are held in the core, so every transition from or to them is missing, and the real crystal can absorb light below these onsets.", "If this gap lies between the filled and the empty d levels of Rh, excitations within that shell can absorb light far below it.", "The onsets share the error of HSE06's gap. In our tests on 13 compounds of Ru, Rh or Os without moments, to which it gave under 2.3 eV, HSE06's gap was always wider than the measured one, by 0.35 eV on average.", "The remaining notes are on the crystal's structure and ground state.", "Nd is calculated as trivalent, with its 4f electrons held in the core, so their moment and levels are left out. Its PAW file is pslibrary's, regenerated with an added f projector that was set by agreement with VASP.", "The gap in r²SCAN is usually too narrow, but the 4f levels that are left out, above all Pr's and Tb's, can really lie inside a wide gap, and make the real one narrower still."], "structure": {"cell": {"a": 5.502, "b": 5.761, "c": 9.564, "beta": 124.36}, "sites": [["Nd", "4e", 0.2677, 0.0614, 0.7505], ["Sc", "2a", 0, 0, 0], ["Rh", "2d", 0.5, 0, 0.5], ["O", "4e", 0.1511, 0.0326, 0.2524], ["O", "4e", 0.2525, 0.702, 0.0524], ["O", "4e", 0.3558, 0.2024, 0.0514]], "relaxed_in": "r²SCAN", "starting_structure": "a calculated one from the Alexandria database"}, "values": {"refractive_index_at_long_wavelengths": 2.18, "electronic_permittivity": 4.75, "refractive_index_at_589_nm": 2.24, "refractive_index_at_589_nm_by_polarisation": {"nearly perpendicular to the ab plane": 2.21, "at 3° from a": 2.23, "along b": 2.26}, "birefringence_at_long_wavelengths": 0.042, "birefringence_at_589_nm": 0.047, "abbe_number": 30, "onset_of_direct_absorption_at_1_per_μm_eV": 3.83, "onset_above_band_gap_eV": 0.22, "onset_of_direct_absorption_at_10_per_μm_eV": 4.35, "direct_absorption_at_589_nm_per_μm": 0, "efficiency_of_an_ideal_solar_cell_0.5_μm_thick_by_direct_absorption_percent": 0.2}, "ground_state": {"method": "r²SCAN", "program": "our DFT code", "energy_above_hull_meV_per_atom": 0, "magnetic_order_without_4f_moments": "none"}, "notes_on_the_results": {"notes": ["Every transition is moved up by 1.51 eV, which makes the least direct gap 3.68 eV, as in HSE06. The band gap in HSE06 is 3.61 eV, and without phonons nothing is absorbed between the two.", "The transition across r²SCAN's least direct gap, at Γ, is forbidden or nearly so: its Kane energy 2|p|²/m is under 0.01 eV. The first transition at that point whose mean Kane energy is 1 eV or more lies 1.78 eV higher.", "Some polarisation reaches 1 per μm at 3.80 eV, and at 3.92 eV all of them do, a spread of 0.12 eV. The first polarisation lies perpendicular to the ab plane and the last along a, 89° apart.", "Up to 11 eV, the mean ε₂, smoothed by 0.1 eV, has peaks of 1.3 at 4.5 eV, 5.9 at 6.4 eV, 7.2 at 8.5 eV and 6.0 at 9.3 eV."]}, "run_times": {"this_property": ["Our DFT code, HSE06 single point with band energies (20 atoms, 36 k-points, bands at 7 k-points): 4.6 min on 16 vCPUs (Intel Xeon).", "Our DFT code, r²SCAN single point with independent-particle optics (20 atoms, 72 k-points, 36-point k-mesh for the optics, 182 bands, k·p interpolation between the k-points): 2.2 min on 4 vCPUs (Intel Xeon).", "Our DFT code, r²SCAN single point with independent-particle optics (20 atoms, 72 k-points, 1 k-point for the optics, 68 empty bands): 57 s on 4 vCPUs (Intel Xeon).", "Together these used 87 vCPU-minutes."]}}